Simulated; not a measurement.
{"step": "cyclo[C(CH)CHCHCHCH]* → cyclo[CCHCHCHCH]* + CH*", "face": "δ-Ni₂Si(100)", "about": "Part of a network of reactions for the thermal atomic layer deposition of Ni2Si on itself. The slab was cut from the crystal at rev-vdW-DF2's lattice (a = 5.016, b = 3.715, c = 7.040 Å), and is 6.9 Å thick, with its lowest 44% of atoms held and Ni outermost. In rev-vdW-DF2 it had the lowest surface energy, by only 1 to 3%, of 57 endings of 9 low-index faces that aren't polar, each in its smallest cell, at chemical potentials midway between those of the film's equilibria with its two neighbouring solids. In rev-vdW-DF2's tests of this slab with Cl, CO and an adatom, a finer k-mesh than the energies' moved an energy of adsorption by up to 0.007 eV (0.5%), a wider cell (where the site was the same) by 0.009 eV (0.7%), and more held layers by 0.07 eV (5.0%), where the percentages are of those energies' mean size. The film is taken to be this form of the crystal, though it may grow in another, or be amorphous.", "method": "Plane-wave PAW DFT in our DFT code. rev-vdW-DF2 made the structures and vibrations, from starts that learned potentials proposed, and r²SCAN+rVV10, optB88-vdW and RPBE are single points on those structures. optB88-vdW is close kin to rev-vdW-DF2, so their agreement shows little, and RPBE has no dispersion, so it binds large fragments too weakly. A star marks what is adsorbed. Each fragment is alone in its cell on a clean face, where a film that grows is crowded and rough. Energies are electronic, with no zero-point energy unless they say so. The slab is Ni48Si24, with its lowest 32 atoms held, in a cell of 1.05 nm² by 22.5 Å, with a dipole correction. Its k-mesh is 2×2 shifted for structures and 3×3 for energies, which are extrapolated from a Gaussian smearing of 0.2 eV. Each energy had a search for lower electronic states. rev-vdW-DF2's also tested for a magnet, and the other methods have spin only where it found one. Wavenumbers are with the slab held still, so by the reduced mass the stretch of a bond to one of its atoms is too low, by up to about half where that atom is much the lighter. Reactants and products are each at their lowest found, and apart, from runs that aren't among those timed here. Atoms count as bonded within 1.22 times the sum of their covalent radii plus 0.1 Å, and hollows of different stacking aren't told apart.", "search": "The learned potential PET-MAD began 18 scans and 40 guesses with the bonds half made, and refined the lowest, which it also tried at 24 other places. Another learned potential climbed from 32 copies of the lowest tops. DFT tried 4 of the lowest paths, and a lower one may exist. Moves between sites and conformers are taken to be faster than the step. One calculator jumped between all these structures, which is the likely cause of any warning on its trajectory's energy.", "known_errors": ["Against 15 barriers of small molecules on Ru, Rh, Ir and NiAl, derived from measurements (three are those of functionals that match molecular beams, one of them RPBE), the mean absolute error was 0.41 eV (46% of the mean size) in rev-vdW-DF2, 0.50 (55%) in r²SCAN+rVV10, 0.35 (39%) in optB88-vdW and 0.16 (18%) in RPBE. On average rev-vdW-DF2 put the 7 from the gas 0.56 eV (77%) too low, the 5 splittings on the surface 0.29 eV (31%) too low and the 3 recombinations 0.28 eV (22%) too high. In rev-vdW-DF2, 29 differences between them of over 0.2 eV (0.87 on average) were 58% off, and 86% had the right sign. So rev-vdW-DF2 missed our pass mark (0.2 eV and 25%, with differences under 50% off and 85% right in sign). RPBE met it. Trends between faces are barely tested. No measured case had a halogen, a precursor or a large ligand, or was on Mo or a silicide.", "A random 162 steps were searched again on PET-MAD alone, about three times as hard and from another seed. In rev-vdW-DF2 its top was over 0.1 eV lower (about 14% of a typical barrier) in 24, and that much higher in 11. Only 10 of the lower ones were converged saddles that lead to the products, and those were at most 0.5 eV lower.", "As a test of the program alone, VASP made r²SCAN+rVV10 single points on the same structures for 1099 steps of smaller fragments without spin. Its barriers differed from our DFT code's by a mean 0.004 eV (0.6% of their mean size), and by at most 0.03."], "outcome": "The top is a saddle that was converged on DFT's forces, with a negative curvature along its mode. DFT relaxations from its two sides gave the structures before and after it. Those could stop at 0.05 eV/Å, so either may be a shelf and no true minimum.", "top_above_the_reactants_eV": {"rev-vdW-DF2": 1.98, "r²SCAN+rVV10": 2.12, "optB88-vdW": 2.02, "RPBE": 2.08, "range": "0.14 eV, 7% of their mean size (0.14 eV without RPBE)"}, "reaction_energy_eV": {"rev-vdW-DF2": 0.91, "r²SCAN+rVV10": 0.86, "optB88-vdW": 0.97, "RPBE": 1.0, "range": "0.14 eV, 15% of their mean size (0.11 eV without RPBE)", "signs": "agree"}, "rates": {"about": "By transition-state theory, at kT/h over the highest in free energy of the top and the two sides, with no tunnelling, diffusion or count of equivalent paths. Where two fragments meet, a constant is per site, and is to be multiplied by both coverages. The adsorbate's atoms vibrate harmonically on a rigid slab, with imaginary modes and those under 50 cm⁻¹ raised to that, which understates the entropy of what is loosely bound.", "°C": [200, 300, 400], "forward": {"rev-vdW-DF2_zero_point_change_to_the_top_eV": -0.1, "rev-vdW-DF2_prefactor_over_the_top_at_300_°C_per_s": "5.0e+12", "log10_rate_constant_per_s": {"rev-vdW-DF2": [-7.4, -3.8, -1.3], "r²SCAN+rVV10": [-8.8, -5.0, -2.3], "optB88-vdW": [-7.8, -4.2, -1.6], "RPBE": [-8.5, -4.7, -2.1], "range": [1.4, 1.2, 1.0], "range_without_RPBE": [1.4, 1.2, 1.0]}}, "backward": {"rev-vdW-DF2_zero_point_change_to_the_top_eV": -0.06, "rev-vdW-DF2_prefactor_over_the_top_at_300_°C_per_s": "6.2e+12", "log10_rate_constant_per_s": {"rev-vdW-DF2": [2.0, 3.9, 5.3], "r²SCAN+rVV10": [0.0, 2.3, 3.9], "optB88-vdW": [2.2, 4.1, 5.5], "RPBE": [1.9, 3.8, 5.2], "range": [2.2, 1.8, 1.6], "range_without_RPBE": [2.2, 1.8, 1.6]}}}, "in_rev-vdW-DF2": {"apart": {"cyclo[C(CH)CHCHCHCH]*": "C to 1 Ni and 1 Si; C to 1 Ni (×3)", "CH*": "C to 3 Ni and 1 Si", "cyclo[CCHCHCHCH]*": "C to 2 Ni; C to 1 Ni (×4)"}, "along_the_path": {"before": {"eV_against_the_top_on_the_structures_mesh": -1.61, "parting_C1–C3_Å": 1.42, "bonded": "C to 2 Ni; C to 1 Ni (×4)"}, "top": {"eV_against_the_top_on_the_structures_mesh": 0.0, "parting_C1–C3_Å": 2.0, "bonded": "C to 2 Ni and 1 Si; C to 1 Ni (×5)"}, "after": {"eV_against_the_top_on_the_structures_mesh": -0.73, "parting_C1–C3_Å": 2.91, "bonded": "C to 2 Ni and 1 Si; C to 2 Ni; C to 1 Ni (×4)"}}, "at_the_top": {"bonds_to_the_slab_Å": {"C1–Ni(s)": [1.89, 1.97], "C1–Si(s)": [1.94], "C3–Ni(s)": [1.94], "C4–Ni(s)": [2.11], "C6–Ni(s)": [2.23], "C8–Ni(s)": [2.09], "C10–Ni(s)": [2.11]}, "own_bonds_Å": {"C3–C4": 1.49, "C4–C6": 1.43, "C6–C8": 1.45, "C3–C10": 1.46, "C8–C10": 1.43}, "bader_charge_e": -1.19, "bader_charges_e": {"C1": -0.9, "C3": -0.2, "C4": -0.12, "C6": -0.1, "C8": -0.11, "C10": -0.11}, "work_function_eV": {"clean": 4.95, "with_it": 4.34}, "d_band_centre_of_the_bonded_atoms_when_clean_eV": -1.48, "largest_move_of_a_slab_atom_Å": 0.61, "wavenumbers_cm-1": "366i 102 194 245 269 305 316 369 545 553 578 621 735 749 770 782 813 832 852 945 1000 1011 1045 1107 1225 1278 1330 1360 3060 3099 3108 3117 3129", "structure_Å": "C1 0.00 0.00 1.04; H2 0.19 0.40 2.04; C3 0.93 -1.76 1.28; C4 2.36 -1.36 1.31; H5 2.67 -0.32 1.36; C6 3.12 -2.46 1.84; H7 4.14 -2.40 2.21; C8 2.20 -3.54 2.15; H9 2.47 -4.44 2.69; C10 0.87 -3.08 1.88; H11 -0.04 -3.61 2.15; Si(s) -1.40 0.70 -0.10; Ni(s) 0.86 0.58 -0.63; Ni(s) -0.56 -1.51 0.06; Ni(s) 3.50 -2.04 -0.32; Ni(s) 1.73 -3.92 0.15"}}, "run_times": ["a search for a fragment's poses with the learned potential PET-MAD (83 atoms): 765 s on 16 vCPUs (Intel Xeon).", "a search for a step's saddles with the learned potential PET-MAD (83 atoms): 813 s on 16 vCPUs (AMD EPYC).", "rev-vdW-DF2 search for a saddle and its ends in our DFT code, with the learned potential PET-MAD choosing the steps, 2 runs (83 atoms): 1,115 to 1,140 s each on 16 vCPUs (Intel Xeon).", "rev-vdW-DF2 relaxation of a slab in our DFT code (72 atoms): 23 s on 16 vCPUs (AMD EPYC).", "rev-vdW-DF2 single point on a slab in our DFT code, with a search for lower electronic states, 3 runs (72 to 83 atoms): 21 to 350 s each on 16 vCPUs (AMD EPYC).", "r²SCAN+rVV10 single point on a slab in our DFT code, with a search for lower electronic states, 2 runs (72 to 83 atoms): 89 to 353 s each on 16 vCPUs (AMD EPYC, Intel Xeon).", "optB88-vdW single point on a slab in our DFT code, with a search for lower electronic states, 2 runs (72 to 83 atoms): 32 to 38 s each on 16 vCPUs (AMD EPYC).", "RPBE single point on a slab in our DFT code, with a search for lower electronic states, 2 runs (72 to 83 atoms): 26 to 31 s each on 16 vCPUs (AMD EPYC).", "searches for saddles and their ends with a learned potential, and not DFT (83 atoms): 7 s on one shared H100.", "rev-vdW-DF2 force constants of an adsorbate by finite differences in our DFT code, 2 runs (83 atoms): 486 to 611 s each on 16 vCPUs (AMD EPYC, Intel Xeon)."]}